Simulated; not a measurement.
{"formula": "GaAlTe3", "space_group": "Cc", "property": "band gap under pressure", "method": {"name": "r²SCAN+rVV10, from cells of slightly less and more volume with the shape and atoms relaxed, at 0 K", "program": "dft", "known_error": "In our tests of r²SCAN on nine mostly stiff crystals without moments, the gap's dE/d ln V was on average 1.0 eV from the measured one and its dE/dP 7 meV per GPa, though a soft crystal's error per GPa can be many times that."}, "notes": ["The slopes leave out spin–orbit coupling, which can change them.", "The remaining notes are on the crystal's structure and ground state.", "Without spin–orbit coupling, a narrow gap in r²SCAN+rVV10 of a compound of Sb, Te, Hg or Tl can be too wide as well as too narrow.", "With spin–orbit coupling a gap in r²SCAN+rVV10 is usually too narrow, so it needn't be nearer the real one than the gap without."], "caution": "Some of these results are doubtful; see the notes after them.", "structure": {"cell": {"a": 7.243, "b": 12.686, "c": 7.218, "beta": 108.55}, "sites": [["Ga", "4a", 0, 0.2505, 0], ["Al", "4a", 0.0284, 0.0866, 0.5042], ["Te", "4a", 0.3623, 0.4225, 0.6183], ["Te", "4a", 0.3894, 0.2375, 0.1119], ["Te", "4a", 0.3994, 0.083, 0.6456]], "relaxed_in": "r²SCAN+rVV10", "starting_structure": "a calculated one, made by putting other elements into a structure from the Materials Project or the Crystallography Open Database and relaxing it with the learned potential PET-OMat"}, "values": {"gap_slope_with_pressure_meV_per_GPa": -10.5, "gap_slope_with_log_volume_eV": 0.32, "least_direct_gap_slope_with_log_volume_eV": -1.03, "hydrostatic_bulk_modulus_GPa": 30.6}, "ground_state": {"method": "r²SCAN+rVV10", "program": "dft", "energy_above_hull_meV_per_atom": 2, "band_gap_eV": 0.99, "band_gap_with_spin_orbit_eV": 0.84, "magnetic_order": "none"}, "notes_on_the_results": {"notes": ["With 2% less and more volume (steps of 0.02 in ln V), and the shape and atoms relaxed, the pressure changes by +0.65 and −0.58 GPa, which is a bulk modulus of 30.6 GPa. Each 1% of volume changes a by 0.30%, b by 0.42% and c by 0.26%, and the angles too.", "The r²SCAN+rVV10 gap changes by −5 meV when squeezed and by +8 meV when stretched, so dE/d ln V is 0.32 eV and dE/dP is −10.5 meV per GPa.", "The least direct gap changes by +22 meV when squeezed and by −19 meV when stretched, so its dE/d ln V is −1.03 eV and its dE/dP is 33.6 meV per GPa.", "A slope of under 1 eV in the volume is within the method's error, so even its sign is unsure."]}, "run_times": {"this_property": ["r²SCAN+rVV10 relaxation in a fixed cell, 7 runs (10 atoms, 5×5×5 k-mesh): from 11 s (1 step) to 54 s (3 steps) on 16 vCPUs (AMD EPYC), summing to 4.1 min.", "r²SCAN+rVV10 single point with band energies, 3 runs (10 atoms, bands at 27 k-points): from 22 s to 32 s (both of those: 36 k-points) on 4 vCPUs (AMD EPYC), summing to 84 s.", "Together these used 71 vCPU-minutes."]}}